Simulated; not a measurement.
{"fragment": "HI", "formula": "HI", "covered_by": "I*, 6 in the cell, or 5.3 a nm²", "face": "Mo(110)", "about": "Part of a network of reactions for the thermal atomic layer deposition of Mo on itself. The slab was cut from the crystal at rev-vdW-DF2's lattice (a = 3.149 Å), and is 6.7 Å thick, with its lowest 50% of atoms held. In rev-vdW-DF2's tests of this slab with Cl, CO and an adatom, a finer k-mesh than the energies' moved an energy of adsorption by up to 0.03 eV (1.5%), a wider cell (where the site was the same) by 0.02 eV (0.8%), and more held layers by 0.02 eV (0.9%), where the percentages are of those energies' mean size. ", "method": "Plane-wave PAW DFT in our DFT code. rev-vdW-DF2 made the structures and vibrations, from starts that learned potentials proposed, and r²SCAN+rVV10, optB88-vdW and RPBE are single points on those structures. optB88-vdW is close kin to rev-vdW-DF2, so their agreement shows little. RPBE has no dispersion, so it binds large fragments too weakly, to the slab and to each other. A star marks what is adsorbed. Energies are electronic, with no zero-point energy unless they say so. PET-MAD ran with D3 dispersion. The slab is Mo64, with its lowest 32 atoms held, in a cell of 1.12 nm² by 25 Å, with a dipole correction. Its k-mesh is 2×2 shifted for structures and 3×3 for energies, which are extrapolated from a Gaussian smearing of 0.2 eV. Each energy had a search for lower electronic states. rev-vdW-DF2's also tested for a magnet, and the other methods have spin only where it found one. In a bond or a structure the slab's atoms are marked (s) and the layer's (l), and z is from the slab's highest atom under the layer alone. Atoms count as bonded within 1.22 times the sum of their covalent radii plus 0.1 Å, and hollows of different stacking aren't told apart. Wavenumbers are with the slab held still, so by the reduced mass the stretch of a bond to one of its atoms is too low, by up to about half where that atom is much the lighter. The layer is held still too, so the stretch of a heavy atom's bond to one of its light atoms can be several times too low. The layer's copies are spectators, and whatever the equation names is added to them. Every structure has that same count, which stay whole on the slab but are arranged anew, and its energy is taken against the layer alone, as its own search arranged it, which needn't be the lowest way. What is added can squeeze the spectators into the rest of a small cell, which can cost more than on a wide face at this coverage. Only a metal atom that is added, bare or in a complex, may bond to spectators, and not if one of its ligands is their like. Any other bond to one counts as another species, and so as another step. Whether such a layer would form, or last at a process's temperature, isn't tested here.", "the_layer_alone_in_rev-vdW-DF2": {"copies_by_their_bonds": {"I to 3 Mo": 6}}, "known_errors": ["Against 9 binding energies of H, O and small molecules on Ru, Rh and Ir, derived from measurements, the mean absolute error was 0.33 eV (29% of the mean size) in rev-vdW-DF2, 0.49 (43%) in r²SCAN+rVV10, 0.33 (29%) in optB88-vdW and 0.29 (25%) in RPBE. In rev-vdW-DF2, all of them were too strong. RPBE's error is mostly that of NH₃ and two alkanes, which it binds too weakly or not at all. In rev-vdW-DF2, 7 differences between them of over 0.2 eV (0.61 on average) were 25% off, and 100% had the right sign. So rev-vdW-DF2 missed our pass mark (0.2 eV and 25%, with differences under 50% off and 85% right in sign). Trends between faces are barely tested. No measured case had a halogen, a precursor or a large ligand, or was on Mo or a compound.", "That check is of clean faces. Among spectators only two values were checked, water's binding among O on Ru and CO's barrier to burning among O on Rh (with 0.44 of a layer, against the measured 0.5), and the mean absolute error was 0.18 eV (20% of the mean size) in rev-vdW-DF2, 0.33 (37%) in r²SCAN+rVV10, 0.18 (21%) in optB88-vdW and 0.27 (30%) in RPBE. These are too few for a pass.", "A lower arrangement may exist. A fragment that is no step's reactant has seldom had such a start.", "Of 161 random states and tops on covered faces, a search twice as long from another seed found one lower by over 0.1 eV for 29 (18%), by 1.12 eV at most, and only a higher one for 25. It found one for 1 of the 2 that had none.", "In 14 random cases with no spin in the narrower cells, VASP's r²SCAN+rVV10 gave the saddles' heights over their two ends within 0.008 eV of this program's on average (1.0% of their mean size), and 0.04 eV at worst."], "search": "The learned potential PET-MAD relaxed 72 starts, and then 32 changes to the lowest. Some were set aside, as it broke up (18 starts); it bonded to a spectator (1 start). Another learned potential relaxed the lowest again. DFT relaxed 5 of the proposed structures.", "reaction": "HI(g) → HI*", "its_energy_eV": {"covered": {"rev-vdW-DF2": -0.56, "r²SCAN+rVV10": -0.64, "optB88-vdW": -0.53, "RPBE": 0.26, "range": "0.90 eV, 181% of their mean size (0.11 eV without RPBE)", "signs": "differ, but only by RPBE's"}, "clean": {"rev-vdW-DF2": -0.91, "r²SCAN+rVV10": -1.01, "optB88-vdW": -0.89, "RPBE": -0.32}}, "rise_from_the_clean_face_eV": {"rev-vdW-DF2": 0.36, "r²SCAN+rVV10": 0.36, "optB88-vdW": 0.36, "RPBE": 0.57, "range": "0.21 eV, 51% of their mean size (0.00 eV without RPBE)", "signs": "agree"}, "in_rev-vdW-DF2": {"bonded": "I to 1 Mo", "bonded_on_the_clean_face": "I to 2 Mo", "bonds_to_the_slab_Å": {"I1–Mo(s)": [2.85]}, "own_bonds_Å": {"I1–H2": 1.69}, "bader_charge_e": -0.03, "bader_charges_e": {"I1": 0.02, "H2": -0.06}, "work_function_eV": {"the_layer_alone": 4.17, "with_it": 4.02}, "wavenumbers_cm-1": "46 55 83 246 390 1714", "to_the_nearest_spectators_Å": ["H2–I(l) 2.61", "I1–I(l) 3.81", "I1–I(l) 4.09"], "structure_Å": "I1 0.00 0.00 2.84; H2 -0.79 1.44 3.24; Mo(s) -0.03 0.18 -0.01; I(l) -2.24 3.39 2.28; I(l) 2.20 -3.06 2.25; I(l) -3.94 -0.90 2.23"}, "doubts": ["Some of these results are doubtful; see the notes after them."], "notes_on_the_results": {"doubts": ["In rev-vdW-DF2 1 of 5 starts of HI* on the clean face didn't stay as they were. The lowest of those became H* + I*, 2.49 eV below the given state, which may be short-lived."]}, "run_times": ["a search for a fragment's layers with the learned potential PET-MAD (74 atoms): 528 s on 16 vCPUs (AMD EPYC).", "anneals by molecular dynamics, and relaxations with a learned potential, and not DFT (70 atoms): 91 s on one shared H100.", "relaxations with a learned potential, and not DFT, 2 runs (70 to 72 atoms): 1 s each on one shared H100.", "rev-vdW-DF2 relaxation of a slab in our DFT code, 9 runs (70 to 72 atoms): 46 to 158 s each on 16 vCPUs (AMD EPYC, Intel Xeon).", "rev-vdW-DF2 single point on a slab in our DFT code, with a search for lower electronic states, 4 runs (70 to 72 atoms): 30 to 388 s each on 16 vCPUs (AMD EPYC, Intel Xeon).", "a search for a fragment's poses with the learned potential PET-MAD (66 atoms): 102 s on 16 vCPUs (AMD EPYC).", "a search for a fragment's poses among spectators with the learned potential PET-MAD (72 atoms): 316 s on 16 vCPUs (Intel Xeon).", "r²SCAN+rVV10 single point on a slab in our DFT code, with a search for lower electronic states, 2 runs (70 to 72 atoms): 216 to 316 s each on 16 vCPUs (AMD EPYC, Intel Xeon).", "optB88-vdW single point on a slab in our DFT code, with a search for lower electronic states, 2 runs (70 to 72 atoms): 58 to 159 s each on 16 vCPUs (AMD EPYC, Intel Xeon).", "RPBE single point on a slab in our DFT code, with a search for lower electronic states, 2 runs (70 to 72 atoms): 48 to 58 s each on 16 vCPUs (AMD EPYC).", "rev-vdW-DF2 force constants of an adsorbate by finite differences in our DFT code (72 atoms): 306 s on 16 vCPUs (Intel Xeon)."]}